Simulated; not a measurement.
{"formula": "Sc4Al3", "space_group": "P6/mmm", "property": "electric field gradients and quadrupole couplings", "method": {"name": "r²SCAN", "program": "dft", "known_error": "In our tests on 74 crystals, none a known magnet or with a U, 83 quadrupole couplings lay typically 10% from the measured ones, but small ones can be far off, and in four salts with nearly degenerate d orbitals Fe's Mössbauer splittings were mostly 1.6 to 3 times too large."}, "notes": ["The gradients are for atoms at rest. Vzz is the tensor's principal value of largest size. A coupling is the size of eQVzz/h, for the isotope's tabulated quadrupole moment Q (Stone, IAEA, INDC(NDS)-0833, 2021). A site's number counts its element's sites in the structure's order.", "The gradients are those of the magnetic state, whose order, uneven filling of the orbitals or slight distortion can give a site a gradient or an asymmetry that the structure's symmetry forbids. Where it makes a site's atoms differ, the largest is given. An NQR line leaves out the hyperfine field of that order, which would split it."], "caution": "Some of these results are doubtful; see the notes after them.", "structure": {"cell": {"a": 5.47, "c": 5.462}, "sites": [["Sc", "2c", "1/3", "2/3", 0], ["Sc", "2e", 0, 0, 0.2572], ["Al", "3g", 0.5, 0, 0.5]], "relaxed_in": "r²SCAN", "starting_structure": "a calculated one from the Alexandria database"}, "values": {"sites": {"Sc1": {"Vzz_1e21_V_per_m2": 0.37, "asymmetry": 0.0, "isotope": "45Sc", "quadrupole_coupling_size_MHz": 1.96, "highest_NQR_line_MHz": 0.42}, "Sc2": {"Vzz_1e21_V_per_m2": 7.44, "asymmetry": 0.0, "isotope": "45Sc", "quadrupole_coupling_size_MHz": 39.6, "highest_NQR_line_MHz": 8.48}, "Al": {"Vzz_1e21_V_per_m2": 1.37, "asymmetry": 0.03, "Vzz_axis": "at right angles to c", "isotope": "27Al", "quadrupole_coupling_size_MHz": 4.85, "highest_NQR_line_MHz": 1.46}}}, "ground_state": {"method": "r²SCAN", "program": "dft", "energy_above_hull_meV_per_atom": 92, "magnetic_order": "ferromagnetic", "kind_of_order_is_decided_in_this_method": false}, "notes_on_the_results": {"notes": ["Among the atoms of Al, Vzz lies along 3 different directions.", "By Löwdin's projections, Al's p orbital along the axis of Vzz holds 0.71 electrons, and the two across it 0.96 each on average. These counts move charge from anions to cations, so they compare only between sites with like neighbours, and to about 0.03 electron. In our tests such counts followed large changes of a gradient, but not always those of about 10%.", "At Sc1 and Sc2, a coarser mesh of k-points may change the gradient by up to a quarter, or by 0.04 × 10²¹ V/m² where it is small.", "The remaining notes are on the crystal's structure and ground state.", "The magnetic order is undecided, since the lowest states are too close to rank with confidence. DFT often gives a metal weak moments that the real one lacks, so this one's may not be real."]}, "run_times": {"this_property": ["r²SCAN single point with electric field gradients, 2 runs (7 atoms, spin-polarised): 25 s (12×12×12 k-mesh) and 37 s (15×15×15 k-mesh) on 16 vCPUs (Intel Xeon).", "r²SCAN single point (7 atoms, 9×9×9 k-mesh, spin-polarised): 50 s on 4 vCPUs (Intel Xeon).", "Together these used 20 vCPU-minutes."]}}